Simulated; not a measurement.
{"title": "A matched pair for the selective deposition of Ru: RuCp₂, with Si(nPr)(OMe)₃ as the inhibitor, on Ru(0001) and on SiO₂", "precursor": "RuCp₂ [bis(cyclopentadienyl)ruthenium]", "inhibitor": "Si(nPr)(OMe)₃ [trimethoxy(propyl)silane]", "co-reactant": "H₂ [hydrogen]", "series": ["Selective deposition: each precursor, after Si(nPr)(OMe)₃ [trimethoxy(propyl)silane], on two surfaces. The first is bare Ru(0001), and the second is amorphous SiO₂ with 4.1 OH per nm²", "Selective deposition: RuCp₂ [bis(cyclopentadienyl)ruthenium], after each inhibitor, on two surfaces. The first is bare Ru(0001), and the second is amorphous SiO₂ with 4.1 OH per nm²"], "method": "Plane-wave PAW DFT, on periodic slabs. Learned potentials quenched any glass and proposed the poses and paths, and r²SCAN+rVV10 refined the lowest, so it gives the structures, bond lengths and charges. The other functionals' energies are single points on those structures, with hybrids only where the slab has a gap. A lower pose or path may exist, and only a few sorts of first reaction were searched. On a layer those were up to three sorts at what is left of the surface, and one attack on the inhibitor.", "known_errors": "Such calculations failed our test of whether they predict a measured selectivity. A kinetic rule, which we fixed beforehand, turned their energies into a call of growth on one surface, on the other, or with no selectivity. It was right for 22 of 50 published cases (44%), where always saying “no selectivity” is right for 25. Of the 25 selective cases it got 6 and had 3 backwards, and it called 9 of the other 25 selective. Where all the functionals agreed it was right for 19 of 38. On 24 further cases it got 11, as does that same guess. This tests the slabs, the energies and that rule together, and says nothing of any one energy's accuracy. The simpler comparisons of rates that are given here weren't tested themselves, and neither they nor the methods' agreement should be read as a forecast of whether or where a film grows. Each surface is one small, ideal patch, which is taken to stay as it is. A rate is that of the most reactive site that was found, however scarce, so a face with few such sites can seem as reactive as one with many. Steps, grain boundaries, dirt, later reactions, the precursor's decomposition in the gas and the growth of nuclei are left out, so a ratio of first steps' rates isn't a film's selectivity. This method's transition states missed our check against measurements: r²SCAN+rVV10 put 18 of 19, mostly of small molecules on silicon and metals, lower against the gas than experiments do, and was off by 0.38 eV on average (76% of their mean size, or 3.7 decades in a rate at 250 °C), and rev-vdW-DF2 by 0.30 eV (59%). A second check judged r²SCAN+rVV10's mean errors by pass marks that we fixed beforehand. Its measurements are mostly of small molecules, and its desorptions mostly of weakly bound ones, near 200 K. The 55 free-energy barriers to desorption from metals were 22% off, mostly too high, which passes, but is no better than guessing one value for all (rev-vdW-DF2 was 30% off, mostly too low, and misses). Without Au and Ag r²SCAN+rVV10's error is 32%, which would miss. The 31 on bare oxides and graphite were 18% off, which passes (rev-vdW-DF2 was 29% off, and misses). The 20 prefactors of desorption were 1.5 decades off, mostly too high, which only just passes, but is no better than guessing one value for all. The 16 free-energy barriers to a first reaction on metals were 26% off, mostly too low, which misses (rev-vdW-DF2 was 26% off, mostly too low, and misses). The 14 free-energy barriers to a layer's decomposition on metals were 51% off, mostly too high, which misses, and is no better than guessing one value for all (rev-vdW-DF2 was 50% off, and misses). The worst was four times too high, in a perfect layer that left its fragments no free site, and 3 more layers gave no value. The 10 chances that a precursor reacts at a collision were 4.2 decades off, too high in 8, which misses, and is no better than guessing one value for all (rev-vdW-DF2 was 4.0 decades off, too high in 8, and misses). About half of those references are our estimates from the dose that saturates a face, whereas the calculation is for its best site. The 12 chances that H₂ or CH₄ reacts at a collision with a metal were 1.6 decades off, too high in 12, which passes (rev-vdW-DF2 was 1.0 decades off, too high in 10, and passes). The 43 full layers' densities were 27% off, which misses. On metals the outcome was right for 42 of 43 molecules that react on heating, and 18 of 27 that leave whole, which misses. Another 5 of its slowest cases hadn't ended. No rate was checked for a precursor of Mo, Ru or Hf, on a native oxide, or for any precursor on a layer. The SiO₂ slab isn't in its lowest form. The values here count from the slab as it was prepared, unless they say otherwise.", "definitions": "Energies are electronic ones, in eV, with no zero-point term. A binding energy, a top and a reaction energy count from the surface and the molecule apart, and are negative where they lie lower. A reaction's top is its highest saddle, or what stands in for one, and its products may lie higher still. Its barrier is that top above the whole molecule's bound state, as it's given. No barrier was searched between that state and the gas or a path's start, so the desorption barrier is taken as the binding's size. A reaction's values are those of the site where its path was followed, and its product may lie lower at another. A table of the fastest reaction's rates takes each method's own fastest at each temperature. But on a layer each reaction's way in from the gas was followed too, and gives the top where it's the harder step. A layer's loss counts from the intact layer, with any co-reactant apart. It's that of one of the better-held molecules, so a weaker one may go sooner, and the last ones later. A method that has no value for it is given r²SCAN+rVV10's in the fates. Those and the uptakes are a freshly dosed layer's, before any co-reactant. A star marks what is bound to the surface, and ·H a molecule or ligand that has taken up a hydrogen.", "rates": {"about": "Rates are by transition-state theory, from each named method's energies on r²SCAN+rVV10's structures, with a value for each temperature. The spread is the range of the methods' logarithms. rev-vdW-DF2 and optB88-vdW are close kin, so their agreement shows little. Gases are ideal, with their translation, rigid rotation, symmetry number and spin. Calculated vibrations are r²SCAN+rVV10's harmonic ones, of the whole molecule and of the surface's light atoms that it engages. A small imaginary one counts as real, and any under 50 cm⁻¹ is raised to that. Estimated vibrations come from a rule of ours, which turns a gas's rigid motions into soft vibrations and is fitted to calculated ones, so their prefactors are only typical ones. On 919 calculated states, most of them outside that fit, it misses the free energy's thermal part by 12% on average (about 13-fold in a rate at 280 °C), and by far more with bulky ligands, so it's shifted to match a like calculated state where there is one. For a bulky precursor that is bonded or reacting on an insulator's layer, that shift instead comes from fits of ours to how tightly its structure is held, made on about 4,000 calculated states. With each face left out in turn, they miss those states' thermal part by 5% on average (about threefold in a rate at 250 °C). They're less sure in the most crowded states, and at a top that is no saddle. On a conductor's layer the same fits are used, and are less sure, since they were made on insulators. They're corrected there by half of their mean miss on the clean face, for that precursor or else for others. Every site is taken to cover 0.2 nm², to match the calculated one, to ignore its neighbours and to trap each molecule that strikes it while it's empty. Desorption follows from that by detailed balance. “At once” marks a constant over kT/h, about 10¹³ s⁻¹, where this theory fails and no spread is given. A reaction's rate is how fast an unreacted site is converted for good, if that were its only reaction. A product can fall back until its by-product leaves, or until a further step uses it up, which is assumed to take a second. Only the time that a site spends unreacted is counted, so a rate can exceed that step's. A layer's group that leaves as a molecule counts as lost only once it's in the gas. An H atom that splits off an arriving molecule on a metal is assumed not to return. The rate includes the wait for a molecule, so it can't exceed the collisions, and methods that all reach that limit may still differ on the barrier. Tunnelling, other conformers and a weakly bound molecule's free gliding are left out, so the spread isn't the whole error. These are single steps on an ideal face, and not rates of growth.", "celsius": [150, 250, 350], "pressures_Pa": {"precursor": 10, "inhibitor": 100, "co-reactant": 100}}, "surfaces": {"Ru(0001)": {"is": "bare Ru(0001)", "work_function_eV": {"r²SCAN+rVV10": 5.15}}, "SiO₂": {"is": "amorphous SiO₂ with 4.1 OH per nm²", "note": "This is one patch of 1.5 nm² of one glass, whose sites differ from each other and from other patches'. It has strained small rings, and hollows about 5 Å deep.", "slab's_band_edges_from_the_vacuum_eV": {"r²SCAN+rVV10": {"highest_filled": -8.15, "lowest_empty": -1.93}, "HSE06-D3(BJ)": {"highest_filled": -9.09, "lowest_empty": -1.75}}}}, "precursor_on_the_clean_surfaces": {"Ru(0001)": {"cell": "1.01 nm², 64 atoms before the gas, 3×3 k-points and 510 eV", "doubts": ["Some of these results are doubtful; see the notes after them."], "whole_molecule": {"shortest_distances_Å": {"its Ru to the face's Ru": 2.47, "its C to the face's Ru": 2.13}, "its_most_stretched_bond": "Ru–C, by 111%", "bader_charge_of_the_bound_molecule_e": -0.47, "binding_energy_eV": {"r²SCAN+rVV10": -2.71, "rev-vdW-DF2": -2.33, "optB88-vdW": -2.21, "spread": "0.50 eV (18%)"}, "vibrations": "calculated"}, "fastest_reaction_by_r²SCAN+rVV10_at_250_C": {"equation": "RuCp₂ → C₁₀H₉Ru* + H*, by C–H scission", "doubts": ["Some of these results are doubtful; see the notes after them."], "sort": "scission of one of its C–H bonds", "lengths_at_its_top_Å": {"C–H, parting": 1.55}, "bader_charge_of_the_gas's_atoms_at_its_end_e": -0.76, "vibrations": "calculated", "log10_prefactor_per_second_at_250_C": 12.5, "notes_on_the_results": {"doubts": ["By r²SCAN+rVV10 at 250 °C its H could return within a second, so its rate holds only if that H is carried off."]}}, "notes_on_the_results": {"doubts": ["The bound molecule comes within 2.9 Å of its periodic image, so its energy includes that contact.", "The bound molecule has a bond far longer than in the gas (Ru–C, by 111%), so it's only loosely called whole. Its binding, and the barriers that count from it, are those of a molecule that has already opened or partly come apart."]}}}, "inhibitor_on_the_clean_surfaces": {"Ru(0001)": {"cell": "1.01 nm², 64 atoms before the gas, 3×3 k-points and 540 eV", "whole_molecule": {"shortest_distances_Å": {"its O to the face's Ru": 2.26}, "bader_charge_of_the_bound_molecule_e": -0.05, "binding_energy_eV": {"r²SCAN+rVV10": -1.86, "rev-vdW-DF2": -1.43, "optB88-vdW": -1.58, "spread": "0.43 eV (23%)"}, "vibrations": "calculated", "desorption": {"log10_prefactor_per_second_at_250_C": 20.2, "log10_rate_constant_per_second": {"r²SCAN+rVV10": [-1.2, 2.9, 5.6], "rev-vdW-DF2": [3.9, 7.0, 9.1], "optB88-vdW": [2.1, 5.6, 7.9], "spread": [5.1, 4.1, 3.5]}}}, "fastest_reaction_by_r²SCAN+rVV10_at_250_C": {"equation": "Si(nPr)(OMe)₃ → C₆H₁₅O₃Si* + H*, by C–H scission", "doubts": ["Some of these results are doubtful; see the notes after them."], "sort": "scission of one of its C–H bonds", "lengths_at_its_top_Å": {"C–H, parting": 1.5}, "bader_charge_of_the_gas's_atoms_at_its_end_e": -0.64, "reaction_energy_eV": {"r²SCAN+rVV10": -2.33, "rev-vdW-DF2": -1.81, "optB88-vdW": -1.79, "spread": "0.54 eV (23%)"}, "vibrations": "calculated and estimated", "log10_prefactor_per_second_at_250_C": 11.0, "notes_on_the_results": {"doubts": ["By r²SCAN+rVV10 at 250 °C its H could return within a second, so its rate holds only if that H is carried off.", "Its reaction energy is that of a lower form of the product, to which no way was calculated."]}}, "other_reactions": [{"equation": "Si(nPr)(OMe)₃ → Si(nPr)(OMe)₂* + OMe*", "doubts": ["Some of these results are doubtful; see the notes after them."], "r²SCAN+rVV10": {"reaction_energy_eV": -2.34}, "notes_on_the_results": {"doubts": ["At 250 °C its product mostly falls back.", "Its reaction energy is that of a lower form of the product, to which no way was calculated."]}}]}, "SiO₂": {"whole_molecule": {"shortest_distances_Å": {"its O to the face's H": 1.68}, "bader_charge_of_the_bound_molecule_e": 0.07, "binding_energy_eV": {"r²SCAN+rVV10": -1.42, "rev-vdW-DF2": -1.36, "optB88-vdW": -1.7, "HSE06-D3(BJ)": -1.54, "ωB97M-V": -1.47, "spread": "0.34 eV (24%)"}, "vibrations": "calculated", "desorption": {"log10_prefactor_per_second_at_250_C": 20.5, "log10_rate_constant_per_second": {"r²SCAN+rVV10": [4.8, 7.8, 9.9], "rev-vdW-DF2": [5.6, 8.5, 10.4], "optB88-vdW": [1.5, 5.2, 7.6], "HSE06-D3(BJ)": [3.4, 6.7, 8.9], "ωB97M-V": [4.3, 7.4, 9.5], "spread": [4.1, 3.3, 2.8]}}}, "fastest_reaction_by_r²SCAN+rVV10_at_250_C": {"equation": "O–H* + Si(nPr)(OMe)₃ → O–Si(nPr)(OMe)₂* + MeOH", "sort": "exchange of its OMe with the face's O–H", "lengths_at_its_top_Å": {"O–H, parting": 1.36, "Si–O, parting": 1.78, "H–O, forming": 1.08, "Si–O, forming": 2.09}, "reaction_energy_with_the_by_product_in_the_gas_eV": {"r²SCAN+rVV10": -0.9, "rev-vdW-DF2": -0.85, "optB88-vdW": -1.02, "HSE06-D3(BJ)": -1.0, "ωB97M-V": -0.91, "spread": "0.17 eV (19%)"}, "desorption_barrier_of_the_by_product_eV": {"r²SCAN+rVV10": 0.4, "rev-vdW-DF2": 0.32, "optB88-vdW": 0.43, "HSE06-D3(BJ)": 0.33, "ωB97M-V": 0.39, "spread": "0.11 eV (27%)"}, "vibrations": "calculated", "log10_prefactor_per_second_at_250_C": 12.0}}}, "inhibitor_layers": {"Ru(0001)": {"form": "a layer of SiC₆H₁₅O₃ from Si(nPr)(OMe)₃, held by C–Ru and O–Ru bonds (Si(nPr)(OMe)₃ → SiC₆H₁₅O₃* + ½ H₂)", "molecules_in_the_cell": 3, "molecules_per_nm2": 1.9, "height_Å": 6.3, "bonds_to_the_face": {"C–Ru": {"for_each_molecule": 1.0, "mean_Å": 2.18}, "O–Ru": {"for_each_molecule": 2.0, "mean_Å": 2.29}}, "share_of_the_face_hidden_from_above": 0.91, "widest_opening_from_above_Å": 1.5, "widest_opening_with_one_missing_Å": 5.5, "energy_of_adding_the_first_eV": {"r²SCAN+rVV10": -1.76, "rev-vdW-DF2": -1.34, "optB88-vdW": -1.39, "spread": "0.42 eV (24%)"}, "loss_by_heat": {"equation": "C₆H₁₅O₃Si* → C₆H₁₄O₃Si + H*", "doubts": ["Some of these results are doubtful; see the notes after them."], "note": "In r²SCAN+rVV10 its top is crossed far faster than this, and the rate is set by the escape of what leaves.", "reaction_energy_with_the_by_product_adsorbed_eV": {"r²SCAN+rVV10": -0.1, "rev-vdW-DF2": -0.06, "optB88-vdW": 0.03, "spread": "0.13 eV (130%)"}, "reaction_energy_with_the_by_product_in_the_gas_eV": {"r²SCAN+rVV10": 2.07, "rev-vdW-DF2": 1.68, "optB88-vdW": 1.92, "spread": "0.39 eV (19%)"}, "vibrations": "calculated", "log10_rate_per_molecule_per_second": {"r²SCAN+rVV10": [-3.8, 1.1, 4.4], "rev-vdW-DF2": [1.3, 5.2, 7.8], "optB88-vdW": [-0.5, 3.7, 6.5], "spread": [5.1, 4.1, 3.4]}, "notes_on_the_results": {"doubts": ["The layer is crowded, in that its weakest molecule gains 0.7 eV less than a lone one in r²SCAN+rVV10. Any one molecule's loss can relieve that, so a fast loss may only thin the layer.", "Its molecules also rest on the face by a fully bonded N, O or S. Scissions at that atom weren't searched, so the layer may go far sooner than this."]}}}, "SiO₂": {"form": "a layer of SiC₅H₁₃O₂ from Si(nPr)(OMe)₃, held by Si–O bonds, in place of some of the face's H (Si(nPr)(OMe)₃ + H* → SiC₅H₁₃O₂* + CH₄O)", "molecules_in_the_cell": 4, "molecules_per_nm2": 2.8, "height_Å": 4.7, "bonds_to_the_face": {"Si–O": {"for_each_molecule": 1.0, "mean_Å": 1.64}}, "hydrogen_bonds": {"the face's O–H to its O": {"for_each_molecule": 0.2, "mean_Å": 1.66}}, "share_of_the_face_hidden_from_above": 0.97, "widest_opening_from_above_Å": 0.7, "widest_opening_with_one_missing_Å": 4.2, "face's_protons_left_in_the_cell": {"O–H": 2}, "energy_of_adding_the_first_eV": {"r²SCAN+rVV10": -0.97, "rev-vdW-DF2": -0.94, "optB88-vdW": -1.12, "HSE06-D3(BJ)": -1.1, "ωB97M-V": -1.0, "spread": "0.18 eV (19%)"}, "loss_by_heat": {"equation": "C₅H₁₃O₂Si* + H* → C₃H₈ + C₂H₆O₂Si*", "doubts": ["The step C₅H₁₃O₂Si* + H* → C₃H₈ + C₂H₆O₂Si* uses up a cell's 2 remaining acidic H, so by itself it can take at most 2 of its 4 molecules, and only thins the layer.", "Some of these results are doubtful; see the notes after them."], "reaction_energy_with_the_by_product_in_the_gas_eV": {"r²SCAN+rVV10": -0.63, "rev-vdW-DF2": -0.66, "optB88-vdW": -0.49, "HSE06-D3(BJ)": -0.66, "ωB97M-V": -0.55, "spread": "0.17 eV (27%)"}, "vibrations": "calculated", "log10_rate_per_molecule_per_second": {"r²SCAN+rVV10": [-17.2, -11.5, -7.6], "rev-vdW-DF2": [-16.5, -10.9, -7.1], "optB88-vdW": [-17.7, -11.9, -8.0], "HSE06-D3(BJ)": [-17.9, -12.1, -8.1], "ωB97M-V": [-19.4, -13.3, -9.1], "spread": [2.9, 2.4, 2.0]}, "notes_on_the_results": {"doubts": ["A stretch of its way has no located saddle, and a higher one may lie there.", "The step C₅H₁₃O₃Si* + H* → C₅H₁₄O₃Si uses up a cell's 2 remaining acidic H, so by itself it can take at most 2 of its 4 molecules, and only thins the layer.", "The layer is crowded, in that its weakest molecule gains 0.3 eV less than a lone one in r²SCAN+rVV10. Any one molecule's loss can relieve that, so a fast loss may only thin the layer."]}}, "loss_by_H₂": {"equation": "C₅H₁₃O₂Si* + H₂ → C₅H₁₄O₂Si + H*", "doubts": ["Some of these results are doubtful; see the notes after them."], "reaction_energy_with_the_by_product_in_the_gas_eV": {"r²SCAN+rVV10": 2.1, "rev-vdW-DF2": 1.87, "optB88-vdW": 2.33, "HSE06-D3(BJ)": 1.99, "ωB97M-V": 2.19, "spread": "0.46 eV (22%)"}, "vibrations": "calculated", "log10_rate_per_molecule_per_second": {"r²SCAN+rVV10": [-28.0, -22.1, -18.1], "rev-vdW-DF2": [-27.4, -21.6, -17.6], "optB88-vdW": [-28.2, -22.2, -18.2], "HSE06-D3(BJ)": [-28.0, -22.1, -18.0], "ωB97M-V": [-29.0, -22.9, -18.7], "spread": [1.6, 1.3, 1.1]}, "notes_on_the_results": {"doubts": ["This is of H₂'s binding. No bound state of the whole molecule was found.", "The layer is crowded, in that its weakest molecule gains 0.3 eV less than a lone one in r²SCAN+rVV10. Any one molecule's loss can relieve that, so a fast loss may only thin the layer."]}}, "notes_on_the_results": {"doubts": ["By r²SCAN+rVV10 this form wouldn't be taken up in 100 s at 100 Pa and then stay for a second, between 100 and 300 °C, so the layer may not form."]}}}, "precursor_on_a_full_layer": {"Ru(0001)": {"note": "These take the layer as given, though r²SCAN+rVV10 doesn't show it to stay at 250 or 350 °C.", "whole_molecule": {"shortest_distances_Å": {"its Ru to an inhibitor's H": 3.02}, "height_of_its_Ru_above_the_undisturbed_layer's_highest_heavy_atom_Å": 1.4, "bader_charge_of_the_bound_molecule_e": 0.01, "binding_energy_eV": {"r²SCAN+rVV10": -0.73, "rev-vdW-DF2": -0.62, "optB88-vdW": -0.86, "spread": "0.24 eV (33%)"}, "vibrations": "estimated", "desorption": {"log10_prefactor_per_second_at_250_C": 16.3, "log10_rate_constant_per_second": {"r²SCAN+rVV10": [8.9, 10.3, 11.3], "rev-vdW-DF2": [10.2, 11.4, 12.2], "optB88-vdW": [7.3, 9.1, 10.2], "spread": [2.9, 2.3, 2.0]}}}, "fastest_reaction_by_r²SCAN+rVV10_at_250_C": {"equation": "RuCp₂ → C₁₀H₉Ru* + H*, by C–H scission", "doubts": ["Some of these results are doubtful; see the notes after them."], "sort": "scission of one of its C–H bonds", "lengths_at_its_top_Å": {"C–H, parting": 1.55}, "reaction_energy_eV": {"r²SCAN+rVV10": -0.39, "rev-vdW-DF2": -0.02, "optB88-vdW": -0.13, "spread": "0.37 eV (95%)"}, "vibrations": "estimated", "log10_prefactor_per_second_at_250_C": 11.2, "notes_on_the_results": {"doubts": ["By r²SCAN+rVV10 at 250 °C its H could return within a second, so its rate holds only if that H is carried off.", "The search moved inhibitors by up to 2.8 Å across the face, and the energies include that. No barrier to those moves was calculated, so the layer may block more than this shows."]}}}, "SiO₂": {"note": "These take the layer as given, though r²SCAN+rVV10 doesn't show it to stay at 150 or 250 or 350 °C.", "whole_molecule": {"shortest_distances_Å": {"its H to an inhibitor's O": 2.31}, "height_of_its_Ru_above_the_undisturbed_layer's_highest_heavy_atom_Å": 2.0, "bader_charge_of_the_bound_molecule_e": 0.01, "binding_energy_eV": {"r²SCAN+rVV10": -0.51, "rev-vdW-DF2": -0.48, "optB88-vdW": -0.7, "HSE06-D3(BJ)": -0.55, "ωB97M-V": -0.57, "spread": "0.22 eV (43%)"}, "vibrations": "estimated", "desorption": {"log10_prefactor_per_second_at_250_C": 16.3, "log10_rate_constant_per_second": {"r²SCAN+rVV10": [11.5, 12.5, 13.1], "rev-vdW-DF2": [11.8, 12.7, "at once"], "optB88-vdW": [9.3, 10.7, 11.6], "HSE06-D3(BJ)": [11.1, 12.1, 12.8], "ωB97M-V": [10.8, 11.9, 12.6], "spread": [2.5, 2.0, null]}}}}}, "precursor_on_a_layer_with_one_molecule_missing": {"Ru(0001)": {"note": "These take the layer as given, though r²SCAN+rVV10 doesn't show it to stay at 250 or 350 °C.", "doubts": ["Some of these results are doubtful; see the notes after them."], "not_searched": ["No further reaction was searched, since in the learned potential the precursor reacts freely with the face itself."], "whole_molecule": {"shortest_distances_Å": {"its H to the face's Ru": 2.97}, "height_of_its_Ru_above_the_undisturbed_layer's_highest_heavy_atom_Å": -0.6, "bader_charge_of_the_bound_molecule_e": -0.09, "binding_energy_eV": {"r²SCAN+rVV10": -1.04, "rev-vdW-DF2": -0.9, "optB88-vdW": -1.16, "spread": "0.26 eV (25%)"}, "vibrations": "estimated", "desorption": {"log10_prefactor_per_second_at_250_C": 16.3, "log10_rate_constant_per_second": {"r²SCAN+rVV10": [5.2, 7.4, 8.8], "rev-vdW-DF2": [6.9, 8.7, 9.9], "optB88-vdW": [3.9, 6.3, 7.8], "spread": [3.0, 2.4, 2.1]}}}, "notes_on_the_results": {"doubts": ["The whole precursor also has a lower state between the inhibitors. In r²SCAN+rVV10 it lies at -1.58 eV from the gas, and a held structure on that way in at -0.55. The rates don't wait in it, and so may be too high where it's cool."]}}, "SiO₂": {"note": "These take the layer as given, though r²SCAN+rVV10 doesn't show it to stay at 150 or 250 or 350 °C.", "whole_molecule": {"shortest_distances_Å": {"its H to the face's O": 2.45}, "height_of_its_Ru_above_the_undisturbed_layer's_highest_heavy_atom_Å": -0.5, "bader_charge_of_the_bound_molecule_e": 0.01, "binding_energy_eV": {"r²SCAN+rVV10": -0.73, "rev-vdW-DF2": -0.66, "optB88-vdW": -0.96, "HSE06-D3(BJ)": -0.75, "ωB97M-V": -0.81, "spread": "0.30 eV (41%)"}, "vibrations": "estimated", "desorption": {"log10_prefactor_per_second_at_250_C": 16.3, "log10_rate_constant_per_second": {"r²SCAN+rVV10": [8.9, 10.4, 11.3], "rev-vdW-DF2": [9.7, 11.0, 11.8], "optB88-vdW": [6.1, 8.1, 9.4], "HSE06-D3(BJ)": [8.7, 10.2, 11.2], "ωB97M-V": [8.0, 9.6, 10.7], "spread": [3.6, 2.9, 2.4]}}}, "fastest_reaction_by_r²SCAN+rVV10_at_250_C": {"equation": "O–H* + RuCp₂ → O–Ru(C₅H₅)* + CpH", "sort": "exchange of its C₅H₅ with the face's O–H", "lengths_at_its_top_Å": {"O–H, parting": 1.2, "H–C, forming": 1.4, "Ru–O, forming": 3.33}, "reaction_energy_with_the_by_product_in_the_gas_eV": {"r²SCAN+rVV10": 1.96, "rev-vdW-DF2": 2.03, "optB88-vdW": 1.64, "HSE06-D3(BJ)": 2.05, "ωB97M-V": 1.85, "spread": "0.41 eV (21%)"}, "desorption_barrier_of_the_by_product_eV": {"r²SCAN+rVV10": 1.02, "rev-vdW-DF2": 0.91, "optB88-vdW": 1.09, "HSE06-D3(BJ)": 0.8, "ωB97M-V": 0.9, "spread": "0.29 eV (28%)"}, "vibrations": "estimated", "log10_prefactor_per_second_at_250_C": 11.1}}}, "comparison": {"about": "These are calculated steps on ideal slabs, and no forecast of whether or where a film grows, even where the methods agree. A rule that we built on such steps called 22 of 50 published cases of selective deposition rightly (44%), where always saying “no selectivity” gets 25. What follows comes from the same states as the rates above. The precursor's uptake is how often an empty site gains it for at least a second. Where the bound molecule stays that long, every collision is assumed to count, less any that a calculated saddle before that state turns back. Otherwise it's the collisions times the chance of its likeliest reaction that leaves its central atom there. It has a range where a product can fall back or carry that atom off, or where the whole molecule, if it ignored its neighbours, would fill most sites but leaves within a second, as the further step that uses that state up takes a second or no time. Where r²SCAN+rVV10 has a by-product leave within that second, its calculated exit is the further step, and gives no range. By our own criterion the inhibitor stays where a lone molecule takes the layer's form within 100 s at 100 Pa, and then can't return to the gas within a second. A form that loses an H to a metal, or an acidic one to a bare metallic nitride's N or a metal's adsorbed O (whose hop to the metal is assumed), stays instead unless it's over 0.2 eV uphill in free energy, with that H adsorbed or gone as H₂ at 0.1 Pa, and always where we lack the H's energy. The layer is then taken to be complete, unless heat removes one of its molecules, or takes one over the top of a scission on a metal (other than a β hydrogen's), within a second, which may only thin it, and the precursor then has no rate. Nor has it where a form that wouldn't last crosses such a top, or loses one of two fragments other than H, sooner than it returns to the gas. Otherwise, where no form stays the surface is taken to be clean, though a few molecules may still break there, and where only another form does, whose layer wasn't calculated, the precursor has no rate. A layer is full by our own cut-off on what a further molecule gains, and a missing molecule's site is as it was before the inhibitor came. Further bonds, cross-links and reactions of a molecule's leftover ligands are left out, and only a few sorts of loss were searched. A form that has given off a by-product is assumed not to return, though on a hydroxylated oxide it might, by taking a neighbouring OH's proton.", "the_inhibitor's_fate": {"Ru(0001)": {"note": "These leave out a possible way of decomposing, which wasn't searched.", "r²SCAN+rVV10": ["stays but loses a further H", "thins or decomposes", "thins or decomposes"], "rev-vdW-DF2": ["thins or decomposes", "thins or decomposes", "thins or decomposes"], "optB88-vdW": ["stays but loses a further H", "thins or decomposes", "thins or decomposes"]}, "SiO₂": {"r²SCAN+rVV10": ["reacts too slowly to stay", "reacts too slowly to stay", "reacts too slowly to stay"], "rev-vdW-DF2": ["reacts too slowly to stay", "reacts too slowly to stay", "reacts too slowly to stay"], "optB88-vdW": ["reacts too slowly to stay", "stays", "stays"], "HSE06-D3(BJ)": ["reacts too slowly to stay", "reacts too slowly to stay", "reacts too slowly to stay"], "ωB97M-V": ["reacts too slowly to stay", "reacts too slowly to stay", "reacts too slowly to stay"]}}, "log10_of_the_precursor's_uptake_on_Ru(0001)_over_that_on_SiO₂": {"without the inhibitor": {"r²SCAN+rVV10": ["12.3 to 17.2", 14.6, 12.2], "rev-vdW-DF2": ["13.1 to 17.4", 14.6, 12.2], "optB88-vdW": ["8.4 to 13.1", 11.6, 9.7], "spread": [4.7, 3.0, 2.5]}}, "at_250_C": {"the inhibitor": "By r²SCAN+rVV10, on Ru(0001) the inhibitor thins or decomposes, and on SiO₂ it reacts too slowly to stay. On Ru(0001) heat removes a better-held molecule of the layer in about 10^-1 s (C₆H₁₅O₃Si* → C₆H₁₄O₃Si + H*, +2.1 eV), which may only thin it, as it's crowded. What that leaves can differ from the calculated gap. On SiO₂ the inhibitor would react in about 10^3.2 s, so a longer dose or a slightly lower barrier would leave some of it. By optB88-vdW, on SiO₂ it stays.", "without the inhibitor": "By r²SCAN+rVV10, on Ru(0001) the precursor binds by 2.7 eV and stays, and is assumed to be taken up at every collision, which is an upper limit, as any barrier on its way in is left out. On Ru(0001) its bound state already has a bond far longer than in the gas, and so is partly reacted. On SiO₂ the precursor is taken up by reacting (O–H* + RuCp₂ → O–Ru(C₅H₅)* + CpH), at under 10^-10 s⁻¹. Its calculated uptake is at least tenfold faster on Ru(0001) by all 3 methods."}}}